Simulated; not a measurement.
{"formula": "Sc2ON", "space_group": "C2/c", "property": "electric field gradients and quadrupole couplings", "method": {"name": "r²SCAN", "program": "dft", "known_error": "In our tests on 74 crystals, 83 quadrupole couplings of various elements lay typically 10% from the measured ones, and within 25% four times in five, though small ones can be far off."}, "notes": ["The gradients are for atoms at rest. Vzz is the tensor's principal value of largest size. A coupling is the size of eQVzz/h, for the isotope's tabulated quadrupole moment Q (Stone, IAEA, INDC(NDS)-0833, 2021). A site's number counts its element's sites in the structure's order."], "caution": "Some of these results are doubtful; see the notes after them.", "structure": {"cell": {"a": 6.32, "b": 12.624, "c": 5.473, "beta": 125.14}, "sites": [["Sc", "8f", 0.2375, 0.0625, 0.2398], ["Sc", "8f", 0.2446, 0.1876, 0.7394], ["O", "4e", 0, 0.4378, 0.25], ["O", "4e", 0, 0.6872, 0.25], ["N", "4e", 0, 0.188, 0.25], ["N", "4e", 0, 0.9371, 0.25]], "relaxed_in": "r²SCAN", "starting_structure": "a calculated one from the Alexandria database"}, "values": {"sites": {"Sc1": {"Vzz_1e21_V_per_m2": 0.46, "asymmetry": 0.12, "Vzz_axis": "at 52° to its shortest bond (to N)", "isotope": "45Sc", "quadrupole_coupling_size_MHz": 2.43, "highest_NQR_line_MHz": 0.519}, "Sc2": {"Vzz_1e21_V_per_m2": -3.77, "asymmetry": 0.91, "Vzz_axis": "towards a neighbouring N", "isotope": "45Sc", "quadrupole_coupling_size_MHz": 20.1, "highest_NQR_line_MHz": 3.92}, "O1": {"Vzz_1e21_V_per_m2": -0.49, "asymmetry": 0.96, "isotope": "17O", "quadrupole_coupling_size_MHz": 0.306, "highest_NQR_line_MHz": 0.081}, "O2": {"Vzz_1e21_V_per_m2": 0.3, "asymmetry": 0.9, "isotope": "17O", "quadrupole_coupling_size_MHz": 0.188, "highest_NQR_line_MHz": 0.051}, "N1": {"Vzz_1e21_V_per_m2": -0.3, "asymmetry": 0.7, "isotope": "14N", "quadrupole_coupling_size_MHz": 0.147, "highest_NQR_line_MHz": 0.136}, "N2": {"Vzz_1e21_V_per_m2": -0.44, "asymmetry": 0.77, "isotope": "14N", "quadrupole_coupling_size_MHz": 0.219, "highest_NQR_line_MHz": 0.207}}}, "ground_state": {"method": "r²SCAN", "program": "dft", "energy_above_hull_meV_per_atom": 0, "magnetic_order": "none"}, "notes_on_the_results": {"notes": ["At Sc1, a coarser mesh of k-points changes the gradient by 6%.", "At O1, O2, N1 and N2, a coarser mesh of k-points may change the gradient by up to a quarter, or by 0.04 × 10²¹ V/m² where it is small.", "Where the asymmetry is near 1, Vzz's sign and axis say little."]}, "run_times": {"this_property": ["r²SCAN single point with electric field gradients, 2 runs (16 atoms): 11 s (480 k-points) and 18 s (980 k-points) on 16 vCPUs (AMD EPYC)."]}}